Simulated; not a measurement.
{"formula": "Zr2VN2", "space_group": "C2/m", "property": "plasma frequency and Fermi velocity", "method": {"name": "r²SCAN", "program": "The DFT code and BoltzTraP2 26.3.1", "known_error": "In our tests on 28 metals, its plasma frequencies missed the measured ones by 13% in the median and were mostly too high, most of all in the magnets Fe and FeSn, at 1.7 and 2.6 times the measured."}, "notes": ["BoltzTraP2 interpolated the bands from 429 irreducible k-points. The sums over the Fermi surface are at 300 K, without spin–orbit coupling. The plasma frequency is Drude's, unscreened. All electrons are taken to have one mean free path λ, which isn't calculated. Correlations that make electrons heavier are left out."], "values": {"plasma_frequency_eV": 3.44, "rms_fermi_velocity_1e5_m_per_s": 3.89, "resistivity_times_mean_free_path_1e-16_ohm_m2": 17.4, "lowest_plasma_frequency_eV": 2.21, "highest_plasma_frequency_eV": 4.24, "resistivity_times_mean_free_path_along_best_axis_1e-16_ohm_m2": 12.4, "resistivity_times_mean_free_path_along_worst_axis_1e-16_ohm_m2": 33.8}, "structure": {"cell": {"a": 10.047, "b": 4.643, "c": 6.149, "beta": 115.75}, "sites": [["Zr", "4i", 0.0246, 0, 0.2732], ["Zr", "4i", 0.3222, 0, 0.8911], ["V", "4i", 0.3614, 0, 0.3939], ["N", "4i", 0.1724, 0, 0.0898], ["N", "4i", 0.4923, 0, 0.7432]], "relaxed_in": "r²SCAN", "starting_structure": "a calculated one from the Alexandria database"}, "ground_state": {"method": "r²SCAN", "program": "dft", "energy_above_hull_meV_per_atom": 38, "magnetic_order": "none"}, "notes_on_the_results": {"notes": ["The plasma frequency is 4.24 eV at 6° from [10−1], 3.55 at 23° from [101] and 2.21 along b, with a root mean square of 3.44. On their own k-mesh, these sums have 0.39 states per eV and atom at the Fermi level.", "The resistivity times λ is 12.4 × 10⁻¹⁶ Ω m² at 3° from [10−1], 16.1 at 26° from the normal to the ab plane and 33.8 along b, with a harmonic mean of 17.4."]}, "run_times": {"this_property": ["r²SCAN single point with band energies, 3 runs (10 atoms, 400 k-points): from 10 s (bands at 164 k-points) to 13 s (bands at 320 k-points) on 16 vCPUs (AMD EPYC), summing to 34 s.", "BoltzTraP2, band interpolation and Boltzmann transport, 2 runs (10 atoms, 4 bands): 4 s (164 irreducible k-points) and 4 s (429 irreducible k-points) on 4 vCPUs (AMD EPYC).", "Together these used 9.6 vCPU-minutes."]}}